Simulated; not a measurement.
{"formula": "Sr2Ni4ZnSb3", "space_group": "P-4m2", "property": "Mössbauer parameters", "of": {"nucleus": "121Sb"}, "method": {"name": "r²SCAN", "program": "dft", "known_error": "In our tests its isomer shifts missed 16 measured ones by 0.5 mm/s on average, and its quadrupole couplings missed 83 measured ones of various elements, three of them Sb's, by 10% in the median."}, "notes": ["The parameters are for atoms at rest. Velocities are for the γ ray of 37.13 keV. The coupling is eQVzz, for the ground level's tabulated quadrupole moment Q of −543 mb (Stone, IAEA, INDC(NDS)-0833, 2021). A site's number counts its element's sites in the structure's order.", "The isomer shift is against InSb, from the density at the nucleus by a straight line that is fitted to the measured shifts of 16 sites. In our tests that line put InSb itself at +0.47 mm/s, and not at zero. How well it ranks similar crystals hasn't been tested.", "Spin–orbit coupling is left out, which can move the gradients at and beside Sb. In our tests it moved some heavy elements' by next to nothing, and Bi's in Bi₂Se₃ by over half."], "values": {"sites": {"Sb1": {"isomer_shift_mm_per_s": 1.8, "quadrupole_coupling_mm_per_s": 4.31, "Vzz_1e21_V_per_m2": -9.82, "asymmetry": 0, "Vzz_axis": "along c"}, "Sb2": {"isomer_shift_mm_per_s": 1.86, "quadrupole_coupling_mm_per_s": -1.33, "Vzz_1e21_V_per_m2": 3.03, "asymmetry": 0.3, "Vzz_axis": "along c (towards a neighbouring Ni)"}}, "mean_isomer_shift_mm_per_s": 1.84}, "structure": {"cell": {"a": 4.419, "c": 10.083}, "sites": [["Sr", "2g", 0, 0.5, 0.2474], ["Ni", "1a", 0, 0, 0], ["Ni", "1b", 0.5, 0.5, 0], ["Ni", "2g", 0, 0.5, 0.6177], ["Zn", "1c", 0.5, 0.5, 0.5], ["Sb", "1d", 0, 0, 0.5], ["Sb", "2g", 0, 0.5, 0.8715]], "relaxed_in": "r²SCAN", "starting_structure": "a calculated one from the Alexandria database"}, "ground_state": {"method": "r²SCAN", "program": "dft", "energy_above_hull_meV_per_atom": 38, "magnetic_order": "none"}, "notes_on_the_results": {"notes": ["By Löwdin's projections, Sb1's valence shell holds 1.53 s and 3.89 p electrons, of which the p orbital along the axis of Vzz holds 1.30 electrons, and the two across it 1.29 each on average; Sb2's valence shell holds 1.51 s and 3.76 p electrons, of which the p orbital along the axis of Vzz holds 1.23 electrons, and the two across it 1.27 each on average. These counts move charge from anions to cations, so they compare only between sites with like neighbours, and to about 0.03 electron. In our tests an imbalance of under 0.2 electron followed the gradient poorly. In a few test crystals an s electron was worth about −19 mm/s of shift, and a p electron +1."]}, "run_times": {"this_property": ["r²SCAN single point with electric field gradients, 2 runs (10 atoms): 27 s (968 k-points) and 55 s (2,028 k-points) on 16 vCPUs (AMD EPYC).", "r²SCAN single point (10 atoms, 432 k-points): 65 s on 4 vCPUs (AMD EPYC).", "Together these used 26 vCPU-minutes."]}}